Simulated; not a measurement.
{"formula": "ScRh3In2", "space_group": "P-3m1", "property": "orbital make-up of the electronic states", "method": {"name": "r²SCAN, with Löwdin's projections of the states", "program": "our DFT code", "known_error": "In our tests on 61 crystals, our DFT code and VASP agreed within 0.05 eV on a centre and 1 point on a share nine times in ten, but another choice of orbitals often changes a share by 10 to 60% of itself, and typically moves a centre by 0.1 eV, or by 0.3 for an early metal's d and 0.7 for a metal's p."}, "notes": ["Our DFT code projects the states on free atoms' orbitals, made orthogonal by Löwdin's method, and our own script averages over energy, so counts and shares are approximate.", "A shell's centre is the mean energy of the middle 80% of its filled states, over all its element's atoms, and its marks are the means around their 10% and 90% points. Its count includes its share of the bonds, so a formally empty shell has one too.", "Energies are from the Fermi level, and states are counted down to −12 eV, or −17 for Sc 3d, In 5s and In 5p. A shell may have gaps between its marks, so its centre is a mean and needn't be a level. Weight in a distant band can pull a mark far out, and the centre too.", "Densities of states are of both spins, and are converged to about 5%, except beside narrow peaks and in dips. Those at the Fermi level are averaged over about 0.1 eV, so beside a steep edge they take in its tail.", "The rest of the states lies in shells that aren't named, such as most elements' outer s, or in no orbital, as between the atoms. Most metals' empty p shells aren't projected on, so their neighbours' counts and shares take in part of that weight.", "The d shell of Sc is wide enough to take in part of the neighbours' states, so its weight in the filled states and at the Fermi level can be too high.", "These states are calculated without spin–orbit coupling, which would split In 5p."], "values": {"filled_shells": {"Sc 3d": {"electrons_per_atom": 1.7, "centre_eV": -2.98, "lower_mark_eV": -5.6, "upper_mark_eV": -1.0}, "Rh 4d": {"electrons_per_atom": 8.5, "centre_eV": -2.77, "lower_mark_eV": -4.4, "upper_mark_eV": -1.5}, "In 5s": {"electrons_per_atom": 1.0, "centre_eV": -6.96, "lower_mark_eV": -8.8, "upper_mark_eV": -3.3}, "In 5p": {"electrons_per_atom": 2.1, "centre_eV": -3.84, "lower_mark_eV": -6.8, "upper_mark_eV": -1.3}}, "states_at_the_fermi_level_per_eV_per_atom": 0.34, "mean_states_per_eV_per_atom_in_ranges_from_the_fermi_level": {"−1.5 to 0 eV": 0.34, "−0.3 to 0 eV": 0.22, "0 to 0.3 eV": 0.7, "0 to 1.5 eV": 0.5}, "shares_at_the_fermi_level_percent": {"Rh 4d": 56, "In 5p": 21, "Sc 3d": 12, "In 5s": 2, "the rest": 8}, "states_at_the_fermi_level_per_eV_per_atom_of_its_element": {"Sc 3d": 0.25, "Rh 4d": 0.38, "In 5s": 0.02, "In 5p": 0.22}}, "structure": {"cell": {"a": 4.533, "c": 5.522}, "sites": [["Sc", "1a", 0, 0, 0], ["Rh", "1b", 0, 0, 0.5], ["Rh", "2d", "1/3", "2/3", 0.1708], ["In", "2d", "1/3", "2/3", 0.6731]], "relaxed_in": "r²SCAN", "starting_structure": "a calculated one from the Alexandria database"}, "ground_state": {"method": "r²SCAN", "program": "our DFT code", "energy_above_hull_meV_per_atom": 5, "magnetic_order": "none"}, "notes_on_the_results": {"notes": ["Within 1.5 eV of the Fermi level the density of states, per eV and atom and averaged over about 0.1 eV, is highest (0.82) at the lower end of that range. Within 1.5 eV of the Fermi level it is lowest (0.17) at −0.50 eV."]}, "run_times": {"this_property": ["Our DFT code, r²SCAN single point with density of states (6 atoms, 567 k-points, 3,468-point k-mesh for the density of states): 15 s on 16 vCPUs (AMD EPYC)."]}}